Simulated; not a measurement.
{"formula": "GdCrSeO6", "space_group": "P-31c", "property": "Bader charges", "method": {"name": "r²SCAN+U (U = 1 eV on Cr), with Bader's analysis of the density", "program": "our DFT code", "known_error": "In our tests on over 100 crystals, our DFT code's and VASP's mean charges of an element differed by 0.01 e in the median, and by about 0.3 e at most, in perchlorates, where our DFT code's match a calculation with all the electrons."}, "notes": ["A Bader charge is not an oxidation state: in a salt it's usually smaller, and in an alloy it also counts how the atoms share the space.", "Our own script averages the atoms' charges, and gives any maximum of the density on a bond between two like atoms of a non-metal or metalloid to those atoms.", "The remaining notes are on the crystal's structure and ground state.", "In our tests on oxides, the gap in r²SCAN with a U missed measured ones by 0.5 eV on average, and was about as often too wide as too narrow.", "r²SCAN+U can choose the wrong magnetic order, or give one to a crystal that really has none."], "structure": {"cell": {"a": 4.985, "c": 9.812}, "sites": [["Gd", "2b", 0, 0, 0], ["Cr", "2c", "1/3", "2/3", 0.25], ["Se", "2d", "2/3", "1/3", 0.25], ["O", "12i", 0.0248, 0.3813, 0.6453]], "relaxed_in": "r²SCAN+U (U = 1 eV on Cr)", "starting_structure": "a calculated one from the Open Quantum Materials Database"}, "values": {"mean_charges_e": {"Gd": 2.3, "Cr": 1.89, "Se": 2.91, "O": -1.18}, "mean_basin_volumes_Å3": {"Gd": 14.9, "Cr": 7.6, "Se": 6.2, "O": 12.8}}, "ground_state": {"method": "r²SCAN+U", "program": "our DFT code", "energy_above_hull_meV_per_atom": 42, "magnetic_order": "antiferromagnetic"}, "run_times": {"this_property": ["Our DFT code, r²SCAN+U single point with Bader charges (36 atoms, 128 k-points, spin-polarised): 83 s on 16 vCPUs (AMD EPYC)."]}}